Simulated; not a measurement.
{"formula": "Mg3IrCu2", "space_group": "P-3m1", "property": "Mössbauer parameters", "of": {"nucleus": "193Ir"}, "method": {"name": "r²SCAN", "program": "dft", "known_error": "These runs use's own PAW data, which differ from the ground state's."}, "notes": ["Spin–orbit coupling is left out, which can move the gradients at and beside Ir. In our tests it moved some heavy elements' by next to nothing, and Bi's in Bi₂Se₃ by over half."], "values": {"sites": {"Ir": {"isomer_shift_mm_per_s": 0.57, "quadrupole_splitting_mm_per_s": -0.44, "Vzz_1e21_V_per_m2": -2.87, "asymmetry": 0, "Vzz_axis": "along c (towards a neighbouring Mg)"}}}, "structure": {"cell": {"a": 4.386, "c": 10.772}, "sites": [["Mg", "2c", 0, 0, 0.2476], ["Mg", "2d", "1/3", "2/3", 0.082], ["Mg", "2d", "1/3", "2/3", 0.5834], ["Ir", "2d", "1/3", "2/3", 0.8319], ["Cu", "1a", 0, 0, 0], ["Cu", "1b", 0, 0, 0.5], ["Cu", "2d", "1/3", "2/3", 0.3263]], "relaxed_in": "r²SCAN", "starting_structure": "a calculated one from the Alexandria database"}, "ground_state": {"method": "r²SCAN", "program": "dft", "energy_above_hull_meV_per_atom": 58, "magnetic_order": "none"}, "notes_on_the_results": {"notes": ["The parameters are for atoms at rest. Velocities are for the γ ray of 73 keV. The splitting has the sign of eQVzz, for the ground level's tabulated quadrupole moment Q of +751 mb (Stone, IAEA, INDC(NDS)-0833, 2021).", "At Ir, a coarser mesh of k-points changes the quadrupole splitting by 0.08 mm/s.", "By Löwdin's projections in the DFT code, Ir's d orbitals hold 8.78 electrons, and dxy + dx²−y² − (dxz + dyz)/2 − dz² is 0.00, with z along the axis of Vzz. These counts move charge from anions to cations, so they compare only between sites with like neighbours, and to about 0.03 electron. A positive imbalance makes Vzz more positive, but uneven p orbitals, which aren't counted, often outweigh it.", "The isomer shift is against Ir metal, from the density at the nucleus by a straight line that is fitted to the measured shifts of 7 sites. So few sites make the known error itself unsure, and five of them are complex ions, which we calculated in salts of our own choice."]}, "run_times": {"this_property": ["r²SCAN single point with electric field gradients (12 atoms, 1,125 k-points): 51 s on 4 vCPUs (Intel Xeon).", "r²SCAN single point with electric field gradients on a coarser k-mesh as a check (12 atoms, 605 k-points): 54 s on 4 vCPUs (Intel Xeon).", "r²SCAN single point (12 atoms, 605 k-points): 28 s on 4 vCPUs (AMD EPYC).", "Together these used 8.9 vCPU-minutes."]}}